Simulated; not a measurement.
{"formula": "AgAuIn2O4", "space_group": "P-6m2", "property": "point defect", "of": {"defect": "Ag on Au's site"}, "method": {"name": "r²SCAN supercell at one k-point, searched from several starting structures in PBEsol, corrected for its size, and set against HSE06's band edges", "program": "VASP 6.6.1, with our DFT code for the band edges and the permittivity, and pydefect 0.10.1 for the correction", "known_error": "This sort of defect wasn't checked systematically, but donors' levels deeper than 0.1 eV were 0.4 eV from measured ones on average, and anion vacancies' 0.6 eV; formation energies were 0.5 eV off for Schottky and Frenkel pairs, nearly all in halides, and a like calculation of neutral oxygen vacancies was 0.8 eV off; those tests had no host whose gap r²SCAN closes."}, "notes": ["Charges from +2 to −2 were calculated, in a supercell of 72 atoms whose images lie 9.9 Å apart. There, at one mean-value k-point, away from Γ, VASP relaxed twelve defect structures with PBEsol, and then, with r²SCAN, the best at each charge that the defect held. A relaxation stops, often at its first step in the second functional, once it is predicted to gain under 4 meV more in the first or 8 meV in the second, and that gain is counted. One that runs out of steps may have up to 50 meV left. The size correction (after Kumagai and Oba) uses a static permittivity of 7.4 to 8.8 by axis, from our DFT code's perturbation theory with r²SCAN. That functional gives this crystal next to no gap, so the permittivity is a rough one, from a coarse k-mesh that avoids the points of high symmetry, and with the response to a field in HSE06.", "Where Ag has a partly filled d or f shell, its levels are less sure, since r²SCAN misplaces such a shell.", "The remaining notes are on the crystal's structure and ground state.", "r²SCAN puts Cu's and Ag's filled d levels too high, so such a compound's gap is typically 0.8 to 1.5 eV too narrow, and can close."], "caution": "Some of these results are doubtful; see the notes after them.", "values": {"host_band_gap_eV": 0.73, "stable_charges": [0], "transition_levels": [], "formation_energy_with_fermi_level_at_valence_band_top_eV": {"+1": 0.12, "0": -0.31}, "formation_energy_with_fermi_level_in_mid_gap_eV": -0.31, "growth_for_these_energies": {"chemical_potentials_from_elements_at_0_K_eV": {"Ag": -0.17, "Au": -0.02}, "in_equilibrium_with": ["the phases into which the crystal would decompose, in its place", "solid AgAu₃ from the Materials Project", "solid In₂O₃ from the Materials Project", "solid AgAuO₂ from the Materials Project", "solid AgInO₂ from the Materials Project"]}}, "structure": {"cell": {"a": 3.301, "c": 12.506}, "sites": [["Ag", "1a", 0, 0, 0], ["Au", "1d", "1/3", "2/3", 0.5], ["In", "2i", "2/3", "1/3", 0.2519], ["O", "2g", 0, 0, 0.1667], ["O", "2h", "1/3", "2/3", 0.336]], "relaxed_in": "r²SCAN", "starting_structure": "a calculated one from the Open Quantum Materials Database"}, "ground_state": {"method": "r²SCAN", "program": "our DFT code", "energy_above_hull_meV_per_atom": 19, "magnetic_order": "none"}, "notes_on_the_results": {"notes": ["Its formation energy is below zero at every Fermi level, so either the crystal takes up this defect in bulk, or a competing phase that would limit it isn't listed.", "Aligned by the mean electrostatic potential, HSE06's valence-band top lies 0.47 eV below r²SCAN's, and its conduction-band bottom 0.23 eV above r²SCAN's, whose gap is 0.03 eV with the supercell's settings. Since its bands meet or nearly do, r²SCAN's edges needn't be the same states as HSE06's, so whatever rests on them is rough. Spin–orbit coupling is left out, and may narrow that gap by up to a few tenths of an eV. Unless it is said below, a deep level stays put while those edges move, so its depth changes by that edge's shift.", "The defect is neutral at every Fermi level, with no level in the gap. No positive state was found to be stable in the gap (though the crossing (+1/0) lies only 0.43 eV inside the valence band).", "At a charge of 0, it has 2 O at 2.10 Å, where Au had 2 O at 2.05 Å.", "By these energies the crystal can't form from O₂ at 1000 K and 1 bar (−1.10 eV for O), so, of the growths that its competing phases allow, the one that needs the least of that gas is taken, whether or not it is the best. These energies put the crystal 19 meV per atom above its competing phases of other formulas, which is within the functional's error, so it is taken as level with them, which narrows the chemical potentials' range or fixes them.", "At a charge of +1, where it isn't stable, the last carriers may be the band's own, which only so small a cell holds near the defect. An electron that might trap itself beside it wasn't sought. Only the nearest neighbours are listed, so longer bonds may be left out.", "The remaining notes are on the crystal's structure and ground state.", "Spin–orbit coupling takes the ground state's density of states at the Fermi level from 0.02 to 0.11 per eV per atom."]}, "run_times": {"this_property": ["Our DFT code, r²SCAN single point (8 atoms, 98 k-points): 6 s on 4 vCPUs (AMD EPYC).", "Our DFT code, HSE06 single point with band energies (8 atoms, 192 k-points, bands at 4 k-points): 58 s on 16 vCPUs (AMD EPYC).", "Our DFT code, HSE06 single point (8 atoms, 192 k-points): 23 s on 16 vCPUs (AMD EPYC).", "Our DFT code, r²SCAN single point with band energies (8 atoms, 243 k-points, bands at 4 k-points): 11 s on 4 vCPUs (AMD EPYC).", "Our DFT code, r²SCAN DFPT permittivity and Born charges with their ground state (8 atoms, 98 k-points): 4.7 min on 4 vCPUs (AMD EPYC).", "Our DFT code, HSE06 DFPT permittivity and Born charges with their ground state (8 atoms, 98 k-points): 16 min on 16 vCPUs (AMD EPYC).", "Our DFT code, r²SCAN DFPT Γ-point phonons with their ground state (8 atoms, 98 k-points): 22 min on 4 vCPUs (AMD EPYC).", "pydefect, finite-size charge corrections, 11 runs: 2 to 3 s each on 4 vCPUs, summing to 32 s.", "Its runs, timed or not, include those on the perfect crystal, and any on an element, but not those behind its hull of competing phases."]}}